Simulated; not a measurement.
{"formula": "Pu3Br3F5", "space_group": "P-62m", "property": "magnetic ground state among collinear orders", "method": {"name": "r²SCAN+rVV10", "program": "dft", "known_error": "On compounds of Ce, Yb and the actinides in our tests, it told rightly whether a magnet has a net moment or is an antiferromagnet in 29 of 41, and gave moments to 30 of 43 that have no magnetic order."}, "notes": ["The moments are spins alone, and a site's is that within a sphere whose radius is about 0.4 of its atom's shortest bond.", "The values with spin–orbit coupling rest on a further run, with no atom moved and the spins started along c. All the others leave it out. A small change in an actinide's spin doesn't show that the coupling matters little.", "The polarisation is averaged over about 0.1 eV.", "A partly filled 5f shell has several states in r²SCAN, and a calculation can end in one that is up to 0.1 eV per atom above the lowest, with another gap and another ranking of the magnetic orders. In our tests, r²SCAN's volumes for metals with moments on plutonium ran from 6% too small to 10% too large.", "The moments on plutonium are the spins alone, without the orbital moment, which opposes the spin and is usually as large or larger. The real moments on plutonium, and their order, may be quite different, and in many such metals they vanish. With five 5f electrons plutonium's real moment is about 1 μB at most, and with six it is zero, so a larger spin here doesn't mean a larger real moment.", "Without a U, r²SCAN+rVV10 can turn an insulating oxide or halide with moments into a metal.", "r²SCAN+rVV10 can give a metal moments that are too large, or that the real one lacks, and can choose the wrong order."], "caution": "Some of these results are doubtful; see the notes after them.", "structure": {"cell": {"a": 7.319, "c": 5.765}, "sites": [["Pu", "3f", 0.3547, 0, 0], ["Br", "3g", 0.3235, 0, 0.5], ["F", "2c", "1/3", "2/3", 0], ["F", "3f", 0.7123, 0, 0]], "relaxed_in": "r²SCAN+rVV10", "starting_structure": "a calculated one from the Alexandria database"}, "values": {"magnetic_order": "ferromagnetic", "kind_of_order_is_decided_in_this_method": false, "net_moment_μB_per_formula_unit": 16.0, "magnetisation_T": 0.7, "site_moments_μB": {"Pu": 4.69}, "spin_polarisation_at_fermi_level_percent": 100, "whole_band_gap_of_the_insulating_spin_eV": 4.73, "with_spin_orbit": {"sizes_of_spin_moments_μB": {"Pu": 4.53}, "net_spin_moment_μB_per_formula_unit": 15.56}, "without_it_on_the_same_k_points": {"sizes_of_spin_moments_μB": {"Pu": 4.69}, "net_spin_moment_μB_per_formula_unit": 16.0}, "list_of_orders": [{"order": "parallel spins", "energy_meV_per_magnetic_atom": 0}, {"order": "spins opposed in 2/3 of the Pu–Pu pairs at 4.10 Å, none at 4.50 Å, none at 5.76 Å and 2/5 at 7.32 Å", "energy_meV_per_magnetic_atom": 2.1}, {"order": "spins opposed in 1/3 of the Pu–Pu pairs at 4.10 Å, 2/3 at 4.50 Å, none at 5.76 Å and 2/3 at 7.32 Å", "energy_meV_per_magnetic_atom": 2.2}, {"order": "spins opposed in 2/3 of the Pu–Pu pairs at 4.10 Å, 2/3 at 4.50 Å, none at 5.76 Å and 2/3 at 7.32 Å", "energy_meV_per_magnetic_atom": 3.1}]}, "ground_state": {"method": "r²SCAN+rVV10", "program": "dft", "energy_above_hull_meV_per_atom": 116}, "notes_on_the_results": {"notes": ["By their coarse meshes of k-points, the list's energies can be several meV off.", "The magnetic order is undecided, since the lowest states are too close to rank with confidence. One of them has opposed spins and no net moment, and the values are for another. The pairs that Br or F bridges at over 140° are Pu–F–Pu at 4.50 Å (140°); and Pu–Br–Pu at 5.76 Å (171°).", "This is the lowest state found from 11 collinear starts. The list's distances and energies, per Pu, are from rougher runs with fewer k-points, on the structure relaxed from parallel spins. With the full k-points, and relaxed only where that promised a gain, the best other state (spins opposed in 2/3 of the pairs at 4.10 Å, 2/3 at 4.50 Å, none at 5.76 Å and 2/3 at 7.32 Å) lies 3.7 meV per Pu higher. The list leaves out further states, from +3.2 up.", "It is a half-metal, with its gap in the minority spin. DFT can miss strong correlation in the 5f bands of plutonium, so the real states at the Fermi level may be quite different."]}}